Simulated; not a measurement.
{"subject": "Segregation of Ti in place of W to the coincidence interface of tetragonal WSi2(110) with N-terminated TiN(111)", "series": ["Guests in place of W at the coincidence interface of tetragonal WSi2(110) with N-terminated TiN(111), in which the guest changes", "Ti in place of W at the interfaces of WSi2 (C11b), in which the other material or the faces that meet changes"], "method": "Plane-wave PAW r²SCAN, at a cutoff of 510 eV, with no spin–orbit coupling, zero-point energy or entropy. The periodic cell has 141 sites and one guest for every 0.71 nm² of the interface, 9.0 Å from its images. Its size is fixed, and its second interface, whose atoms are held, is 14.3 Å away across the WSi2. The learned potential PET-MAD proposed forms at the interface from 41 starts. r²SCAN relaxed 4 of those forms, mostly the likeliest to be lowest. The perfect crystal, in a cell of 81 sites, was searched likewise. Throughout, the perfect crystal included, the guest replaces one W atom. It may prefer another sort of site, which isn't compared here. A guest beside a vacancy wasn't tried, and a large one may lie lower there. Nor was it tried on the sites of the TiN or inside that, where it may lie lower. Relaxations ran to 0.015 eV/Å, looser than the program's default, on 6 k-points with a Gaussian smearing of 0.25 eV. Each energy is a single point on 35 k-points, at a smearing of 0.15 eV, with a search for lower electronic states, extrapolated to no smearing. In those the program solves a few k-points and interpolates to the rest, which isn't its default, and the search's trials take a coarser mesh. The other cells' meshes are about as dense. The other methods are such single points on r²SCAN's lowest structures, scaled to their own volume of WSi2: PBEsol (480 eV, lengths × 0.9988) and RPBE (480 eV, lengths × 1.011). Neighbours are an element's atoms up to 1.25 times as far as its nearest. A segregation energy is a form's energy less that of the guest's lowest form in the perfect crystal, so a negative one means that the interface binds it. The perfect crystal's lowest form was also relaxed in r²SCAN in a cell of 432 sites. That changes its lowest energy by -0.06 eV in r²SCAN, -0.05 eV in PBEsol and -0.04 eV in RPBE, and the segregation energies count from there. Whether the guest would dissolve or precipitate isn't tested.", "known_errors": "In our tests on 6 cases at interfaces, twice the area moved the lowest segregation energy by 0.04 eV on average (8% of the mean size, and at most 0.11 eV), and the change in the work of separation by 0.07 eV on average (8% of the mean size, and at most 0.18 eV). Harder searches on other potentials found a form over 0.05 eV lower, in the bulk or at the interface, in none of 20 random cases, and on the faces in 4 of 20. None of those tests had a compound wire or SiO2. In MoSi2 and WSi2 a defect's energy can converge slowly with the cell's size. So a weak binding's sign may differ at a lower coverage. ", "lab_check": "Too few measurements could be compared to pass or fail our segregation energies at interfaces. Against the only one, a loosely measured enthalpy at Al's interface with Al₂O₃, r²SCAN bound the guest too weakly, by 57% of the measured size.", "clean_interface": {"method": "r²SCAN", "surface_cells_of_wire_and_partner": [4, 9], "angle_between_their_shortest_lattice_vectors_deg": 0.2, "wire_strain_percent": 0, "partner_principal_strains_percent": [1.2, 0.4], "wire_thickness_A": 14.3, "partner_thickness_A": 9.5, "wire_atoms_in_a_full_layer": 12, "wire_atoms_added_at_the_interface": 6, "wires_outer_layers": [{"atoms": 6, "spacing_from_the_partners_first_layer_A": 1.13}, {"atoms": 12, "spacing_from_the_partners_first_layer_A": 3.4}], "pairs_across_the_interface": {"Si-N": {"shortest_A": 1.7, "within_2.18_A": {"pairs_per_nm2": 12.7, "mean_A": 1.81}}, "Si-Ti": {"shortest_A": 2.63, "within_3.25_A": {"pairs_per_nm2": 14.1, "mean_A": 2.88}}, "W-N": {"shortest_A": 2.03, "within_2.8_A": {"pairs_per_nm2": 8.5, "mean_A": 2.15}}, "W-Ti": {"shortest_A": 2.76, "within_3.86_A": {"pairs_per_nm2": 8.5, "mean_A": 2.94}}}, "work_of_separation_J_m2": 3.21, "parted_face": "The faces keep the interface's own arrangement or number of atoms, so they aren't both perfect.", "work_of_adhesion_against_a_perfect_face_J_m2": 2.51, "work_of_parting_one_layer_within_the_wire_J_m2": 4.5, "found_by": "learned potentials' searches over translations and the number of the wire's formula units, with the lowest forms relaxed in r²SCAN. The orientation and termination were chosen, and the interface was kept sharp."}, "in_the_perfect_crystal": [{"form": "in place of W", "r²SCAN": {"site_without_the_guest": {"neighbours": "10 Si at a mean 2.61 Å and 4 W at a mean 3.21 Å", "Voronoi_volume_A3": 13.4}, "guest_to_neighbours_A": {"Si": [2.58, 2.58, 2.6, 2.6, 2.6, 2.6, 2.6, 2.6, 2.6, 2.6], "W": [3.23, 3.23, 3.23, 3.23]}, "guest_Voronoi_volume_A3": 13.2, "largest_move_of_the_host_A": 0.03, "guest_Bader_charge_e": 1.19, "guest_Hirshfeld_moment_muB": 0.0}, "PBEsol": {"guest_Hirshfeld_moment_muB": 0.0}, "RPBE": {"guest_Hirshfeld_moment_muB": 0.0}}], "at_the_interface": [{"form": "in place of W, on the plane (the tightest site)", "such_places_per_nm2": 1.41, "r²SCAN": {"site_without_the_guest": {"neighbours": "3 N at a mean 2.15 Å, 4 Si at a mean 2.63 Å and 3 W at a mean 2.99 Å", "Voronoi_volume_A3": 12.7}, "guest_to_neighbours_A": {"N": [1.98, 2.06, 2.16], "Si": [2.56, 2.66, 2.71, 2.85]}, "guest_Voronoi_volume_A3": 13.0, "largest_move_of_the_host_A": 0.12, "guest_Bader_charge_e": 1.64, "guest_Hirshfeld_moment_muB": 0.0, "segregation_energy_eV": -2.3}, "PBEsol": {"guest_Hirshfeld_moment_muB": 0.0}, "RPBE": {"guest_Hirshfeld_moment_muB": 0.0}}, {"form": "off its site, 0.2 Å from the plane, towards the TiN, with one W site left empty 3.0 Å away", "such_places_per_nm2": 1.41, "r²SCAN": {"site_without_the_guest": {"neighbours": "3 N at a mean 2.15 Å, 5 Si at a mean 2.78 Å, 3 W at a mean 3.06 Å and 3 Ti at a mean 2.89 Å", "Voronoi_volume_A3": 12.8}, "guest_off_that_site_A": 2.97, "guest_to_neighbours_A": {"N": [1.97, 2.05, 2.13], "Si": [2.54, 2.68, 2.78, 2.82]}, "guest_Voronoi_volume_A3": 13.1, "largest_move_of_the_host_A": 1.41, "guest_Bader_charge_e": 1.65, "guest_Hirshfeld_moment_muB": 0.0, "segregation_energy_eV": -1.77}}, {"form": "in place of W, 2.0 Å from the plane (the roomiest site)", "such_places_per_nm2": 1.41, "r²SCAN": {"site_without_the_guest": {"neighbours": "9 Si at a mean 2.62 Å and 4 W at a mean 3.23 Å", "Voronoi_volume_A3": 14.1}, "guest_to_neighbours_A": {"Si": [2.45, 2.58, 2.59, 2.6, 2.61, 2.64, 2.64, 2.66, 2.71], "W": [3.21, 3.25, 3.25, 3.28]}, "guest_Voronoi_volume_A3": 14.1, "largest_move_of_the_host_A": 0.08, "guest_Bader_charge_e": 1.22, "guest_Hirshfeld_moment_muB": 0.0, "segregation_energy_eV": 0.47}}], "lowest_form": {"segregation_energy_eV": {"r²SCAN": -2.3, "PBEsol": -2.01, "RPBE": -1.96}, "agreement": "The methods agree on the sign. In r²SCAN, PBEsol and RPBE the interface binds the guest. They span 0.34 eV, or 15% of the largest."}, "cohesion": {"method": "The cell is parted between its two materials by 13 Å of vacuum, with a dipole correction, and relaxed. The change in the work of separation is the guest's energy on the faces less that in its lowest form at the interface (Rice and Wang's measure), so a positive one strengthens it and a negative one embrittles it. This is ideal brittle parting, with no plasticity, and it matters only as far as the guest gathers there. r²SCAN relaxed 6 of the potential's forms on the faces. The two materials stay joined at the cell's second interface.", "lab_check": "This sort missed its lab check, of the sign of a guest's effect on adhesion. With the guest in the lowest form that counted on either face, r²SCAN (in some cases r²SCAN+rVV10) had the right sign in 12 of 13 cases where it lowers a measured adhesion, and in 6 of 11 where it raises one (3 of 11 before we found values on oxides' faces unsound, and stopped counting them). With the guest kept on the wire's face those were 9 of 13 and 9 of 11. Most of the measurements are loose, and a bare face can be far more reactive than a real one.", "doubts": ["Some of these results are doubtful; see the notes after them."], "with_the_guest_on_the_face_of_the_wire": {"form": "in place of W, 0.5 Å beneath the outermost plane of the face of WSi2, though open to the vacuum", "r²SCAN": {"site_without_the_guest": {"neighbours": "4 Si at a mean 2.46 Å and 3 W at a mean 2.82 Å"}, "guest_to_neighbours_A": {"Si": [2.47, 2.53, 2.53, 2.63], "W": [2.64, 3.03, 3.08]}, "largest_move_of_the_host_A": 0.24, "guest_Bader_charge_e": 1.23, "guest_Hirshfeld_moment_muB": 0.3, "change_in_work_function_eV": -0.06}, "PBEsol": {"guest_Hirshfeld_moment_muB": 0.0}, "RPBE": {"guest_Hirshfeld_moment_muB": 0.0}}, "with_the_guest_on_the_face_of_the_other_material": {"form": "1.1 Å beyond the outermost plane of the face of TiN, with one W site left empty on the other face", "r²SCAN": {"site_without_the_guest": {"neighbours": "4 Si at a mean 2.46 Å and 3 W at a mean 2.82 Å"}, "guest_to_neighbours_A": {"N": [1.85, 1.85, 1.85]}, "largest_move_of_the_host_A": 1.37, "guest_Bader_charge_e": 1.87, "guest_Hirshfeld_moment_muB": 0.0, "change_in_work_function_eV": -2.92}, "PBEsol": {"guest_Hirshfeld_moment_muB": 0.0}, "RPBE": {"guest_Hirshfeld_moment_muB": 0.0}}, "notes_on_the_results": {"doubts": ["So its faces are metastable, and the value of a guest that disturbs them is unsure by up to about 0.8 eV."]}}, "structure": {"about": "The lowest form at the interface, relaxed in r²SCAN, in Å, from the guest outwards. The interface is normal to z.", "cell": [[9.029, 0.0, 0.0], [4.46, 7.851, 0.0], [0.211, 0.855, 23.809]], "atoms": "Ti 0.00 0.00 0.00; N 1.33 -0.85 1.20; N -0.09 1.72 1.13; N -1.57 -0.98 1.10; Si -0.86 0.70 -2.31; Si -1.12 -2.41 0.08; Si 1.52 -0.76 -2.10; Si 1.23 2.56 0.16; W 2.86 0.07 0.02; Ti -1.69 0.82 2.22; Ti 1.33 0.85 2.46; Ti -0.08 -1.72 2.42; W -0.78 -2.00 -2.28; W 1.43 1.97 -2.22; N 2.64 1.86 1.14; N -0.23 0.01 3.58; N -0.29 -3.42 1.21; Si -3.00 -0.67 -2.25; N -3.24 1.72 1.24; Ti 2.77 -1.74 2.34; Si -0.83 3.26 -2.25; Ti -0.29 3.42 2.39; Si 1.48 -3.34 -2.23; Ti -3.17 -1.70 2.34; W -3.07 1.96 -2.45; Si 3.74 0.64 -2.25; N 2.84 -0.02 3.58; N 1.28 2.62 3.58; N 1.35 -2.68 3.56; N -1.75 2.60 3.49; Si 0.34 1.30 -4.50; Si 0.35 -1.32 -4.51; N -1.70 -2.64 3.53; N -3.21 -0.03 3.50; Ti 4.25 0.82 2.26; W -1.90 -0.03 -4.54; N -4.71 -1.08 1.13; N -3.39 -3.59 0.85; Si -3.03 -3.31 -2.28; Ti 1.34 -0.90 4.78; Ti 2.84 3.43 2.37; Ti -0.24 1.73 4.74; Ti -1.70 -0.91 4.76; W 2.59 -0.02 -4.49; Si 5.15 1.41 -0.30; Si 3.73 3.28 -2.26; Si -4.86 -2.65 0.16; Si -1.90 -2.63 -4.52; Si -1.92 2.62 -4.58; Si 2.57 2.60 -4.50; Ti 2.78 1.73 4.79; Si 2.62 -2.63 -4.49; Ti -0.20 -3.48 4.77; Ti -3.20 1.72 4.67; W 0.36 -3.92 -4.55; W -5.25 -2.01 -2.25; N 4.28 2.61 3.49; N 1.30 0.85 5.98; N -0.19 -1.76 5.98; N -1.74 0.86 5.96; Si -4.17 -1.33 -4.50; N -4.69 -2.64 3.55; Ti -3.17 -3.52 4.79; Si 4.85 1.29 -4.55; Ti -4.72 -0.90 4.78; N 2.83 -1.77 6.01; Si -0.80 0.64 -6.80; N -0.24 3.46 5.97; Si 1.48 -0.66 -6.79; N -3.19 -1.76 5.98; N -6.10 -3.44 1.19; W -0.78 -1.97 -6.80; Ti 5.83 3.55 2.17; Ti -0.21 -0.03 7.17; W 1.46 1.95 -6.80; W -4.15 -3.95 -4.55; N 4.32 0.85 5.97; N 2.79 3.47 6.01; Si -3.03 -0.66 -6.81; Si -0.80 3.27 -6.81; Si 1.48 -3.28 -6.79; W -3.06 1.95 -6.81; Si 3.71 0.64 -6.80; Ti 1.31 2.62 7.21; Ti 1.30 -2.65 7.26; Ti -1.73 2.58 7.20; Ti 2.81 0.00 7.34; Ti -1.69 -2.67 7.20; Ti -3.20 -0.02 7.22; Si -3.03 -3.28 -6.80; N 1.19 -0.84 8.24; Si 3.71 3.26 -6.79; N -0.23 1.72 8.35; Ti -6.21 -3.50 4.75; N -1.69 -0.87 8.42; Ti 4.27 2.61 7.18; W -5.29 -1.96 -6.79; N 2.82 1.70 8.27; N -0.13 -3.50 8.27; N 5.79 3.45 5.94; Ti -4.68 -2.65 7.29; Si 0.33 1.30 -9.07; N -3.21 1.73 8.41; Si 0.33 -1.32 -9.08; W -1.92 -0.01 -9.08; W 2.59 -0.01 -9.06; N -1.75 4.21 8.24; N -4.61 -0.84 8.30; N -3.20 -3.49 8.28; Si -1.89 -2.61 -9.09; Si -1.95 2.60 -9.09; Si 2.55 2.60 -9.06; Si 2.63 -2.61 -9.06; W 0.36 -3.93 -9.05; Si 0.73 -0.53 9.98; Si -4.17 -1.31 -9.06; W -1.70 0.87 9.91; Si 0.49 2.14 10.02; Si -1.70 -1.72 10.07; Si 4.86 1.31 -9.09; W -4.15 -3.93 -9.06; W 2.80 0.94 10.32; W 0.52 -3.10 10.28; Si -1.72 3.66 9.98; Si -4.08 -0.52 10.04; Si 2.80 -1.77 10.47; Si 2.79 3.48 10.43; W -3.88 -3.11 10.30; Si 1.45 -0.64 -11.34; Si 5.07 2.15 10.07; Si -0.83 0.63 -11.48; W 1.43 1.95 -11.28; W -0.79 -1.96 -11.35; Si -3.03 -0.64 -11.42; Si -0.81 3.24 -11.35; Si 1.47 -3.28 -11.27; W -3.07 1.95 -11.36; Si 3.72 0.64 -11.33; Si -3.04 -3.26 -11.34; Si 3.71 3.28 -11.30; W -5.28 -1.96 -11.28"}, "run_times": ["relaxations with the learned potential PET-MAD, which propose the guest's sites, 3 runs (81 to 141 atoms): 69 to 356 s each on 16 vCPUs (AMD EPYC, Intel Xeon).", "r²SCAN relaxation, 20 runs (81 to 141 atoms): 35 to 1,506 s each on 8 vCPUs (AMD EPYC, AMD EPYC 9755, Intel Xeon, Intel Xeon 6975P-C).", "r²SCAN single point, with a search for lower electronic states, in the DFT code, 4 runs (81 atoms): 239 to 464 s each on 8 vCPUs (AMD EPYC).", "PBEsol stresses of the perfect crystal, for its lattice, in the DFT code (3 atoms): 22 s on 16 vCPUs (AMD EPYC).", "PBEsol single point, with a search for lower electronic states, in the DFT code, 4 runs (81 atoms): 87 to 263 s each on 8 vCPUs (AMD EPYC, Intel Xeon).", "RPBE stresses of the perfect crystal, for its lattice, in the DFT code (3 atoms): 25 s on 16 vCPUs (AMD EPYC).", "RPBE single point, with a search for lower electronic states, in the DFT code, 4 runs (81 atoms): 119 to 534 s each on 8 vCPUs (AMD EPYC, Intel Xeon).", "r²SCAN single point, with a search for lower electronic states, in the DFT code, 4 runs (141 atoms): 502 to 674 s each on 16 vCPUs (AMD EPYC, AMD EPYC 9755, Intel Xeon, Intel Xeon 6975P-C).", "PBEsol single point, with a search for lower electronic states, in the DFT code (141 atoms): 351 s on 16 vCPUs (AMD EPYC 9755).", "PBEsol single point, with a search for lower electronic states, in the DFT code, 2 runs (141 atoms): 27 to 34 s each on one H200.", "RPBE single point, with a search for lower electronic states, in the DFT code (141 atoms): 393 s on 16 vCPUs (Intel Xeon 6975P-C).", "RPBE single point, with a search for lower electronic states, in the DFT code, 2 runs (141 atoms): 31 to 38 s each on one H200.", "r²SCAN single point, with a search for lower electronic states, in the DFT code (141 atoms): 55 s on one H200.", "r²SCAN single point, with a search for lower electronic states, in the DFT code, 4 runs (141 to 432 atoms): 55 to 112 s each on one H100.", "PBEsol single point, with a search for lower electronic states, in the DFT code, 4 runs (141 to 432 atoms): 28 to 34 s each on one H100.", "RPBE single point, with a search for lower electronic states, in the DFT code, 4 runs (141 to 432 atoms): 31 to 48 s each on one H100.", "r²SCAN relaxation (432 atoms): 17 s on one H100."]}